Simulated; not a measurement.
{"formula": "YPt2Si", "space_group": "Cmcm", "property": "optical response and colour of a metal", "method": {"name": "r²SCAN", "program": "dft", "known_error": "In our tests on 21 metals, its reflectance near 633 nm missed the measured one by 4 percentage points in the median, but by 19 to 28 in copper, TiN and AuAl₂, and in an earlier test by 38 in VN."}, "notes": ["The spectrum is that of independent particles, without local fields or spin–orbit coupling. The free electrons' damping isn't calculated, but taken as 0.1 eV. The transitions between bands are smeared by 0.1 eV, and their lifetimes, which would smooth peaks and dips, are left out.", "A reflectance is a flat surface's at normal incidence, and the colour is that of its mirror reflection in daylight. They and ε are means over polarisations. The film is free-standing and has that mean ε, and the sunlight is AM1.5G. The sphere is far smaller than the wavelength, and a value for a range is a mean over photon energy.", "The lowest plasmon is taken as the first energy at which ε₁ rises through zero with an ε₂ under 2, or under 5 if that zero is sharp. The strongest peak of energy loss can lie far higher. Over 8 eV ε₁ often grazes zero, so the plasmon can be many eV wide, and another zero could have counted. Its energy hasn't been tested against measurement."], "caution": "The crystal's structure or ground state is in some doubt; see the notes after the results.", "structure": {"cell": {"a": 3.879, "b": 10.139, "c": 7.048}, "sites": [["Y", "4c", 0, 0.053, 0.25], ["Pt", "8f", 0, 0.3549, 0.0501], ["Si", "4c", 0, 0.7702, 0.25]], "relaxed_in": "r²SCAN", "starting_structure": "a calculated one from the Alexandria database"}, "values": {"unscreened_plasma_energy_of_free_electrons_eV": 3.75, "least_unscreened_plasma_energy_over_polarisations_eV": 3.04, "polarisation_of_plasmon_and_onset": "along a", "lowest_plasmon_eV": 17.1, "interband_onset_eV": null, "reflectance_percent": {"450 nm": 47, "550 nm": 48, "633 nm": 45, "650 nm": 45}, "permittivity_at_633_nm": {"ε1": 9.0, "ε2": 17}, "interband_ε2": {"0.5 eV": 16, "0.75 eV": 14, "1 eV": 14, "1.25 eV": 18, "1.5 eV": 18, "2 eV": 17, "3 eV": 14, "5 eV": 8.5}, "colour_CIELAB": {"L*": 74, "a*": -2, "b*": 0, "C*": 2}, "sunlight_absorbed_by_an_opaque_piece_percent": 51, "daylight_through_a_10_nm_film_percent": 24, "width_of_hyperbolic_range_eV": 0.0, "absorption_of_a_small_sphere_in_water_um2_per_um3": {"400 to 700 nm": 12, "700 to 1350 nm": 5.5}, "mean_interband_ε2_from_800_to_2500_nm": 16}, "ground_state": {"method": "r²SCAN", "program": "dft", "energy_above_hull_meV_per_atom": 18, "magnetic_order": "none"}, "notes_on_the_results": {"notes": ["The free electrons' plasma energy is 3.75 eV (4.8 along a, 3.1 along b and 3.0 along c). The plasmon is given for light polarised along a, where the crystal conducts best. That polarisation's ε₁ first rises through zero at 1.10 eV, but with an ε₂ of 13 that is too damped to count as a plasmon. The lowest zero that is sharp, or has little loss, is the plasmon at 17.10 eV.", "Up to 8 eV, the mean ε₂ of the transitions between bands has a local peak of 19 at 1.6 eV. For light polarised along a, the ε₂ of the transitions between bands is already over 1 at 0.3 eV, the lowest energy that is looked at, so no onset is given. A clear window, in which it stays under 1 just above the plasmon, is looked for only where the plasmon lies under 5 eV.", "At 633 nm, by axis, ε is 6.4 + 12i along a, 6.8 + 22i along b and 14 + 17i along c. Depending on the polarisation, it reflects 40% along a, 51% along b and 46% along c, a contrast of 11 points.", "The absorption of a small sphere of it in water has no strong, clear peak between 0.5 and 5 eV, but rises to 48 μm² per μm³ by 5 eV. The sphere's plasmon needs ε₁ near −3.5 and a small ε₂.", "From 5.43 eV to 8 eV, the highest that is looked at, ε₁ is negative for one polarisation and positive for another, and that is the widest of several such stretches. But to count as hyperbolic it has to be larger in size than ε₂ in both, and no such range is 0.05 eV wide. Within that stretch it comes nearest at 7.88 eV, where ε is −0.89 + 6.0i along a, 1.5 + 5.7i along b and −1.4 + 5.7i along c.", "The remaining notes are on the crystal's structure and ground state.", "The crystal lies 18 meV per atom above another structure of this formula, one from the Materials Project in space group Pnma."]}, "run_times": {"this_property": ["r²SCAN single point with independent-particle optics (8 atoms, 480 k-points, 240-point k-mesh for the optics, 124 bands, k·p interpolation between the k-points): 71 s on 4 vCPUs (AMD EPYC)."]}}